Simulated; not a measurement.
{"formula": "Ba3Mn2S7", "space_group": "I4/mmm", "property": "relaxed structure and formation energy", "method": {"name": "r²SCAN", "program": "dft", "known_error": "On magnetic metals in our tests, it missed measured formation enthalpies by 0.08 eV per atom and volumes by 2% on average. Its competing phases and elements may have used any of our builds. Put on one zero, their energies agreed within 0.13 meV per atom in nine of ten, but about one magnetic run in fifty ended in another state."}, "notes": ["A learned potential took the relaxation's first steps, and DFT finished it. No distortion of lower symmetry was looked for, except any that an order of spins or orbitals brings, so the crystal may be unstable against one.", "The hull is built from a list of measured and predicted phases of these elements, in the same method. Most of those were relaxed by a learned potential and then loosely by DFT, which in a few left the potential's cell as it was.", "In our tests the cohesive energies of 22 transition metals missed by 0.4 eV per atom on average, and a compound carries its elements' errors in proportion.", "The states at the Fermi level are averaged over about 0.1 eV.", "A label such as Ba1 counts that element's sites, in the structure's order.", "The formation energy is relative to bcc Ba, antiferromagnetic δ-Mn (lower in r²SCAN than its usual form) and orthorhombic S₈.", "Our list of phases has no other structure of this formula, so none was compared.", "Without a U, r²SCAN can turn an insulating sulfide or selenide with moments into a metal, as r²SCAN did GaV₄S₈ in our tests, though most such metals had no gap in HSE06 either.", "r²SCAN can give a metal moments that are too large, or that the real one lacks, and can choose the wrong order."], "caution": "Some of these results are doubtful; see the notes after them.", "values": {"formation_energy_eV_per_atom": -1.564, "energy_above_hull_meV_per_atom": 80, "cohesive_energy_eV_per_atom": 4.34, "band_gap_eV": 0.0, "states_at_fermi_level_per_eV_per_atom": 0.38, "unenhanced_sommerfeld_coefficient_mJ_per_K2_per_mol_of_atoms": 0.91, "density_g_per_cm3": 4.36, "volume_Å3_per_atom": 23.68, "magnetic_order": "ferromagnetic", "kind_of_order_is_decided_in_this_method": false, "net_moment_μB_per_formula_unit": 6.18, "dimensions_of_bonding": 3, "is_polar": false, "nearest_neighbours_Å": {"Mn–S": 2.33, "Ba–S": 3.16}, "neighbours": {"Ba1": "12 S (8 at 3.30 and 4 at 3.37 Å) [BaS₁₂ cuboctahedron]", "Ba2": "9 S (1 at 3.16, 4 at 3.24 and 4 at 3.39 Å)", "Mn": "6 S (1 at 2.33, 4 at 2.40 and 1 at 2.52 Å) [MnS₆ octahedron, angles 84 to 96°]", "S1": "2 Mn at 2.52 Å (180° apart) and 4 Ba at 3.37 Å", "S2": "1 Mn at 2.33 Å and 5 Ba (1 at 3.16 and 4 at 3.39 Å)", "S3": "2 Mn at 2.40 Å (169° apart) and 4 Ba (2 at 3.24 and 2 at 3.30 Å)"}, "shortest_distances_of_other_pairs_Å": {"Ba–Mn": 3.9}, "lowest_mixture_of_other_formulas": [{"formula": "BaMnS3", "space_group": "Pnma", "share_of_atoms": 0.625, "formation_energy_eV_per_atom": -1.486, "structure_is_from": "OQMD"}, {"formula": "Ba2MnS3", "space_group": "Pnma", "share_of_atoms": 0.25, "formation_energy_eV_per_atom": -2.027, "structure_is_from": "the Materials Project"}, {"formula": "BaS2", "space_group": "C2/c", "share_of_atoms": 0.125, "formation_energy_eV_per_atom": -1.672, "structure_is_from": "the Materials Project"}], "energy_above_that_mixture_meV_per_atom": 80}, "structure": {"cell": {"a": 4.768, "c": 24.994}, "sites": [["Ba", "2a", 0, 0, 0], ["Ba", "4e", 0, 0, 0.1793], ["Mn", "4e", 0, 0, 0.3991], ["S", "2b", 0, 0, 0.5], ["S", "4e", 0, 0, 0.3059], ["S", "8g", 0, 0.5, 0.0916]], "relaxed_in": "r²SCAN", "before_relaxation": {"source": "a calculated one from the Alexandria database", "space_group": "I4/mmm", "cell": {"a": 4.763, "c": 25.051}, "sites": [["Ba", "2a", 0, 0, 0], ["Ba", "4e", 0, 0, 0.1789], ["Mn", "4e", 0, 0, 0.3987], ["S", "2b", 0, 0, 0.5], ["S", "4e", 0, 0, 0.3065], ["S", "8g", 0, 0.5, 0.0916]]}}, "notes_on_the_results": {"notes": ["Through its 12 S, Ba1 shares faces with 6 Ba and 8 Mn, and corners with 12 Ba. Through its 9 S, Ba2 shares faces with 5 Ba and 4 Mn, edges with 4 Ba, and corners with 8 Ba and 1 Mn. Through its 6 S, Mn shares faces with 8 Ba, and corners with 1 Ba and 5 Mn (Mn–S–Mn 169 to 180°).", "The magnetic order is undecided, since the lowest states are too close to rank with confidence."]}, "run_times": {"relaxation_and_ground_state": ["The learned potential PET-OMat, first guess at the structure, which DFT may not use (12 atoms): 13 s on 4 vCPUs (AMD EPYC).", "r²SCAN single point, 5 runs (12 atoms, spin-polarised): from 14 s (72 k-points, light settings) to 21 s (200 k-points, light settings) on 4 vCPUs (AMD EPYC), summing to 84 s.", "r²SCAN single point, 12 runs (spin-polarised): from 8 s (12 atoms, 243 k-points, light settings) to 2.2 min (48 atoms, 128 k-points, light settings) on 16 vCPUs (AMD EPYC), summing to 5.2 min.", "r²SCAN relaxation (12 atoms, 128 k-points, spin-polarised, 6 steps): 13 s on 16 vCPUs (AMD EPYC).", "r²SCAN single point with band energies, 2 runs (12 atoms, 324 k-points, spin-polarised): 10 s (bands at 7 k-points) and 19 s (bands at 87 k-points) on 16 vCPUs (AMD EPYC).", "Together these used 1.7 vCPU-hours."]}}